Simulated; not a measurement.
{"formula": "Ir2InSi", "space_group": "P2/m", "property": "optical response and colour of a metal", "method": {"name": "r²SCAN", "program": "dft", "known_error": "In our tests on 21 metals, its reflectance near 633 nm missed the measured one by 4 percentage points in the median, but by 19 to 28 in copper, TiN and AuAl₂, and in an earlier test by 38 in VN."}, "notes": ["The spectrum is that of independent particles, without local fields or spin–orbit coupling. The free electrons' damping isn't calculated, but taken as 0.1 eV. The transitions between bands are smeared by 0.1 eV, and their lifetimes, which would smooth peaks and dips, are left out.", "A reflectance is a flat surface's at normal incidence, and the colour is that of its mirror reflection in daylight. They and ε are means over polarisations. The film is free-standing and has that mean ε, and the sunlight is AM1.5G. The sphere is far smaller than the wavelength, and a value for a range is a mean over photon energy.", "The lowest plasmon is taken as the first energy at which ε₁ rises through zero with an ε₂ under 2, or under 5 if that zero is sharp. The strongest peak of energy loss can lie far higher. Over 8 eV ε₁ often grazes zero, so the plasmon can be many eV wide, and another zero could have counted. Its energy hasn't been tested against measurement."], "values": {"unscreened_plasma_energy_of_free_electrons_eV": 5.9, "least_unscreened_plasma_energy_over_polarisations_eV": 5.22, "polarisation_of_plasmon_and_onset": "in the direction in which the crystal conducts best", "lowest_plasmon_eV": 20.18, "interband_onset_eV": null, "reflectance_percent": {"450 nm": 46, "550 nm": 45, "633 nm": 43, "650 nm": 43}, "permittivity_at_633_nm": {"ε1": 5.9, "ε2": 14}, "interband_ε2": {"0.5 eV": 13, "0.75 eV": 11, "1 eV": 13, "1.25 eV": 14, "1.5 eV": 13, "2 eV": 14, "3 eV": 14, "5 eV": 10}, "colour_CIELAB": {"L*": 72, "a*": -1, "b*": -1, "C*": 1}, "sunlight_absorbed_by_an_opaque_piece_percent": 47, "daylight_through_a_10_nm_film_percent": 29, "width_of_hyperbolic_range_eV": 0.0, "absorption_of_a_small_sphere_in_water_um2_per_um3": {"400 to 700 nm": 13, "700 to 1350 nm": 8.1}, "mean_interband_ε2_from_800_to_2500_nm": 13}, "structure": {"cell": {"a": 2.921, "b": 2.897, "c": 7.248, "beta": 96.62}, "sites": [["Ir", "2m", 0.4216, 0, 0.3027], ["In", "1b", 0, 0.5, 0], ["Si", "1f", 0, 0.5, 0.5]], "relaxed_in": "r²SCAN", "starting_structure": "a calculated one from the Alexandria database"}, "ground_state": {"method": "r²SCAN", "program": "dft", "energy_above_hull_meV_per_atom": 101, "magnetic_order": "none"}, "notes_on_the_results": {"notes": ["The free electrons' plasma energy is 5.90 eV (6.9 along c, 5.4 along b and 5.2 perpendicular to the bc plane). The plasmon is given for light polarised in the direction in which the crystal conducts best. That polarisation's ε₁ first rises through zero at 1.77 eV, but with an ε₂ of 14 that is too damped to count as a plasmon. The lowest zero that is sharp, or has little loss, is the plasmon at 20.18 eV.", "Up to 8 eV, the mean ε₂ of the transitions between bands has a local peak of 15 at 2.3 eV. For light polarised in the direction in which the crystal conducts best, the ε₂ of the transitions between bands is already over 1 at 0.3 eV, the lowest energy that is looked at, so no onset is given. A clear window, in which it stays under 1 just above the plasmon, is looked for only where the plasmon lies under 5 eV.", "At 633 nm, depending on the polarisation, the reflectance runs from 38 to 47%, a contrast of 9 points.", "The absorption of a small sphere of it in water has no strong, clear peak between 0.5 and 5 eV, but rises to 41 μm² per μm³ by 5 eV. The sphere's plasmon needs ε₁ near −3.5 and a small ε₂.", "From 6.37 eV to 7.77 eV, ε₁ is negative for one polarisation and positive for another, and that is the widest of several such stretches. But to count as hyperbolic it has to be larger in size than ε₂ in both, and no such range is 0.05 eV wide. Within that stretch it comes nearest at 7.32 eV, where ε is −1.3 + 9.1i at 4° from c and 0.77 + 8.5i along b."]}, "run_times": {"this_property": ["r²SCAN single point with independent-particle optics (4 atoms, 960 k-points, 480-point k-mesh for the optics, 56 bands, k·p interpolation between the k-points): 58 s on 4 vCPUs (Intel Xeon)."]}}